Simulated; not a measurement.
{"formula": "Sc2HfZr6", "space_group": "C2/m", "property": "plasma frequency and Fermi velocity", "method": {"name": "r²SCAN", "program": "The DFT code and BoltzTraP2 26.3.1", "known_error": "In our tests on 28 metals, its plasma frequencies missed the measured ones by 13% in the median and were mostly too high, most of all in the magnets Fe and FeSn, at 1.7 and 2.6 times the measured."}, "notes": ["BoltzTraP2 interpolated the bands from 6132 irreducible k-points. The sums over the Fermi surface are at 300 K, without spin–orbit coupling. The plasma frequency is Drude's, unscreened. All electrons are taken to have one mean free path λ, which isn't calculated. Correlations that make electrons heavier are left out."], "values": {"plasma_frequency_eV": 2.88, "rms_fermi_velocity_1e5_m_per_s": 2.64, "resistivity_times_mean_free_path_1e-16_ohm_m2": 17.7, "lowest_plasma_frequency_eV": 2.34, "highest_plasma_frequency_eV": 3.4, "resistivity_times_mean_free_path_along_best_axis_1e-16_ohm_m2": 13.2, "resistivity_times_mean_free_path_along_worst_axis_1e-16_ohm_m2": 25.4}, "structure": {"cell": {"a": 16.928, "b": 3.238, "c": 7.94, "beta": 103.55}, "sites": [["Sc", "4i", 0.4064, 0, 0.6714], ["Hf", "2a", 0, 0, 0], ["Zr", "4i", 0.0733, 0, 0.6667], ["Zr", "4i", 0.2604, 0, 0.33], ["Zr", "4i", 0.3356, 0, 0.0028]], "relaxed_in": "r²SCAN", "starting_structure": "a calculated one from the Alexandria database"}, "ground_state": {"method": "r²SCAN", "program": "dft", "energy_above_hull_meV_per_atom": 66, "magnetic_order": "none"}, "notes_on_the_results": {"notes": ["The plasma frequency is 3.40 eV along b, 2.79 at 16° from c and 2.34 at 16° from the normal to the bc plane, with a root mean square of 2.88. On their own k-mesh, these sums have 1.06 states per eV and atom at the Fermi level.", "The resistivity times λ is 13.2 × 10⁻¹⁶ Ω m² along b, 18.3 at 7° from c and 25.4 at 7° from the normal to the bc plane, with a harmonic mean of 17.7."]}, "run_times": {"this_property": ["r²SCAN single point with band energies, 13 runs (9 atoms, 240 k-points): from 12 s (bands at 112 k-points) to 76 s (bands at 1,533 k-points) on 16 vCPUs, summing to 6.4 min.", "BoltzTraP2, band interpolation and Boltzmann transport, 4 runs (9 atoms, 11 bands): from 4 s (112 irreducible k-points) to 16 s (2,129 irreducible k-points) on 4 vCPUs (AMD EPYC), summing to 31 s.", "BoltzTraP2, band interpolation and Boltzmann transport (9 atoms, 11 bands, 6,132 irreducible k-points): 1.7 min on 32 vCPUs (AMD EPYC).", "Together these used 2.7 vCPU-hours."]}}